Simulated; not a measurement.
{"formula": "BiAl2Te4", "space_group": "P4/nnc", "property": "refractive index and optical absorption", "method": {"name": "r²SCAN+rVV10 by independent particles, moved to HSE06's gap, without excitons, local fields, phonons or spin–orbit coupling", "program": "dft", "known_error": "In our tests on 54 crystals with direct gaps over 1.2 eV, it missed the refractive index measured below the gap by 3% on average, while Abbe numbers were about a quarter too high, and absorption near the edge was often only half the measured."}, "notes": ["If p, d or f levels of Bi and Te form a band edge, spin–orbit coupling mixes them, which can brighten a weak or forbidden transition, though not one that parity forbids.", "The onsets share the error of HSE06's gap. In our tests on 56 compounds of Tl, Pb or Bi, HSE06 without spin–orbit coupling missed the measured gap by 0.5 eV on average, and was usually too wide.", "Coordinates of k are in the reciprocal axes of the conventional cell.", "The remaining notes are on the crystal's structure and ground state.", "Without spin–orbit coupling, the gap in r²SCAN+rVV10 of a compound of Pb, Bi or Po can be far wider than the real one, as it is in PbTe and Bi₂Te₃.", "With spin–orbit coupling a gap in r²SCAN+rVV10 is usually too narrow, so it needn't be nearer the real one than the gap without."], "caution": "Some of these results are doubtful; see the notes after them.", "structure": {"origin_choice": 2, "cell": {"a": 8.326, "c": 13.479}, "sites": [["Bi", "4e", 0.25, 0.25, 0.1327], ["Al", "4c", 0.25, 0.75, 0.75], ["Al", "4d", 0.25, 0.75, 0], ["Te", "16k", 0.0706, 0.5853, 0.1254]], "relaxed_in": "r²SCAN+rVV10", "starting_structure": "a guess, made by putting other elements into another crystal's structure, and relaxing or resizing it with learned potentials"}, "values": {"refractive_index_at_long_wavelengths": 3.09, "electronic_permittivity": 9.58, "refractive_index_at_589_nm": 3.71, "refractive_index_at_589_nm_by_polarisation": {"across c": 3.9, "along c": 3.28}, "birefringence_at_long_wavelengths": 0.287, "birefringence_at_589_nm": 0.619, "abbe_number": null, "onset_of_direct_absorption_at_1_per_μm_eV": 2.41, "onset_above_band_gap_eV": 0.28, "onset_of_direct_absorption_at_10_per_μm_eV": 2.52, "direct_absorption_at_589_nm_per_μm": 0, "efficiency_of_an_ideal_solar_cell_0.5_μm_thick_by_direct_absorption_percent": 12.8}, "ground_state": {"method": "r²SCAN+rVV10", "program": "dft", "energy_above_hull_meV_per_atom": 0, "magnetic_order": "none"}, "notes_on_the_results": {"notes": ["Every transition is moved up by 0.33 eV, which makes the least direct gap 2.31 eV, as in HSE06. The band gap in HSE06 is 2.13 eV, and without phonons nothing is absorbed between the two.", "The transition across r²SCAN+rVV10's least direct gap, at a point near k = (0.4, 0.4, 0), is forbidden or nearly so: its Kane energy 2|p|²/m is under 0.01 eV. The first transition at that point whose mean Kane energy is 1 eV or more lies 0.93 eV higher.", "The polarisations' onsets lie close together: their spread, from where one reaches 1 per μm to where all do, is 0.06 eV.", "Up to 9 eV, the mean ε₂, smoothed by 0.1 eV, has a peak of 17 at 3.7 eV.", "The mean index rises by 1.0172 from 656 to 486 nm, for an Abbe number of 2.7, which doesn't count, since the crystal absorbs at or near those wavelengths.", "Sunlight (AM1.5G) offers 11.8 mA/cm² above the band gap of 2.13 eV, of which a film 500 nm thick on a mirror, with no reflection at its front, absorbs 7.6 by direct transitions. With only the radiative loss of a perfect absorber with that gap, a film's efficiency would be 12.8%.", "Spin–orbit coupling, which is left out, narrows the least direct gap by 0.83 eV, and may move the onsets by as much. The absorption at 589 nm could then be much stronger. A solar cell's efficiency could be far from this one.", "The remaining notes are on the crystal's structure and ground state.", "The ground state's band edges weren't searched for again with spin–orbit coupling, so its gap with that may be too wide."]}, "run_times": {"this_property": ["HSE06 single point with band energies (28 atoms, 8 k-points, bands at 5 k-points): 38 s on 32 vCPUs (AMD EPYC).", "r²SCAN+rVV10 single point with independent-particle optics (28 atoms, 36 k-points, 18-point k-mesh for the optics, 330 bands, k·p interpolation between the k-points): 40 s on 16 vCPUs (AMD EPYC).", "r²SCAN+rVV10 single point with independent-particle optics (28 atoms, 36 k-points, 1 k-point for the optics, 55 empty bands): 34 s on 16 vCPUs (AMD EPYC).", "Together these used 40 vCPU-minutes."]}}